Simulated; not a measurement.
{"formula": "La2NiIr4Ga3", "space_group": "P-4m2", "property": "plasma frequency and Fermi velocity", "method": {"name": "r²SCAN", "program": "The DFT code and BoltzTraP2 26.3.1", "known_error": "In our tests on 28 metals, its plasma frequencies missed the measured ones by 13% in the median and were mostly too high, most of all in the magnets Fe and FeSn, at 1.7 and 2.6 times the measured."}, "notes": ["BoltzTraP2 interpolated the bands from 276 irreducible k-points. The sums over the Fermi surface are at 300 K, without spin–orbit coupling. The plasma frequency is Drude's, unscreened. All electrons are taken to have one mean free path λ, which isn't calculated. Correlations that make electrons heavier are left out.", "These are the figures of the magnetic order that is given, and can change much with that order.", "The remaining notes are on the crystal's structure and ground state.", "r²SCAN can give a metal moments that are too large, or that the real one lacks, and can choose the wrong order."], "caution": "The crystal's structure or ground state is in some doubt; see the notes after the results.", "structure": {"cell": {"a": 4.245, "c": 10.249}, "sites": [["La", "2g", 0, 0.5, 0.252], ["Ni", "1a", 0, 0, 0], ["Ir", "1c", 0.5, 0.5, 0.5], ["Ir", "1d", 0, 0, 0.5], ["Ir", "2g", 0, 0.5, 0.8701], ["Ga", "1b", 0.5, 0.5, 0], ["Ga", "2g", 0, 0.5, 0.6267]], "relaxed_in": "r²SCAN", "starting_structure": "a calculated one from the Alexandria database"}, "values": {"plasma_frequency_eV": 2.89, "rms_fermi_velocity_1e5_m_per_s": 3.24, "resistivity_times_mean_free_path_1e-16_ohm_m2": 20.9, "lowest_plasma_frequency_eV": 1.7, "highest_plasma_frequency_eV": 3.34, "resistivity_times_mean_free_path_along_best_axis_1e-16_ohm_m2": 16.0, "resistivity_times_mean_free_path_along_worst_axis_1e-16_ohm_m2": 52.6, "spin_polarisation_of_current_percent": 15}, "ground_state": {"method": "r²SCAN", "program": "dft", "energy_above_hull_meV_per_atom": 66, "magnetic_order": "ferromagnetic", "kind_of_order_is_decided_in_this_method": false}, "notes_on_the_results": {"notes": ["The plasma frequency is 3.34 eV in the ab plane and 1.70 along c, with a root mean square of 2.89.", "The resistivity times λ is 16.0 × 10⁻¹⁶ Ω m² in the ab plane and 52.6 along c, with a harmonic mean of 20.9.", "The mean plasma frequency is 2.19 eV for the majority spin and 1.89 eV for the minority spin, which add in squares. In these sums the two spins have 0.21 and 0.35 states per eV and atom, with root-mean-square velocities of 4.02 and 2.67 × 10⁵ m/s. With one relaxation time, the current's spin polarisation is 15%, in favour of the majority spin.", "The remaining notes are on the crystal's structure and ground state.", "The magnetic order is undecided, since the lowest states are too close to rank with confidence."]}, "run_times": {"this_property": ["r²SCAN single point with band energies, 5 runs (10 atoms, 512 k-points, spin-polarised): from 24 s (bands at 50 k-points) to 75 s (bands at 320 k-points) on 16 vCPUs, summing to 3.8 min.", "BoltzTraP2, band interpolation and Boltzmann transport, 3 runs (10 atoms, 21 bands): from 5 s (50 irreducible k-points) to 7 s (276 irreducible k-points) on 4 vCPUs (Intel Xeon), summing to 17 s.", "Together these used 62 vCPU-minutes."]}}